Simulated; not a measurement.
{"subject": "Segregation of Cl in place of Rh to the coincidence interface of RhAl(110) with O-terminated α-quartz SiO2(0001)", "series": ["Guests in place of Rh at the coincidence interface of RhAl(110) with O-terminated α-quartz SiO2(0001), in which the guest changes", "Cl in place of Rh at the interfaces of RhAl (CsCl type), in which the other material or the faces that meet changes"], "method": "Plane-wave PAW r²SCAN, at a cutoff of 540 eV, with no spin–orbit coupling, zero-point energy or entropy. The periodic cell has 224 sites and one guest for every 1.25 nm² of the interface, 8.4 Å from its images. Its size is fixed, and its second interface, whose atoms are held, is 12.4 Å away across the RhAl. The learned potential PET-MAD proposed forms at the interface from 82 starts. r²SCAN relaxed 7 of those forms, mostly the likeliest to be lowest. The perfect crystal, in a cell of 128 sites, was searched likewise. Throughout, the perfect crystal included, the guest replaces one Rh atom. It may prefer another sort of site, which isn't compared here. A guest beside a vacancy wasn't tried, and a large one may lie lower there. Nor was it tried on the sites of the SiO2 or inside that, where it may lie lower. Relaxations ran to 0.015 eV/Å, looser than the program's default, on 3 k-points with a Gaussian smearing of 0.25 eV. Each energy is a single point on 21 k-points, at a smearing of 0.15 eV, with a search for lower electronic states, extrapolated to no smearing. In those the program solves a few k-points and interpolates to the rest, which isn't its default, and the search's trials take a coarser mesh. The other cells' meshes are about as dense. The other methods are such single points on r²SCAN's lowest structures, scaled to their own volume of RhAl: PBEsol (510 eV, lengths × 0.9977) and RPBE (510 eV, lengths × 1.0142). Neighbours are an element's atoms up to 1.25 times as far as its nearest. A segregation energy is a form's energy less that of the guest's lowest form in the perfect crystal, so a negative one means that the interface binds it. The perfect crystal's lowest form was also relaxed in r²SCAN in a cell of 432 sites. That changes its lowest energy by -0.21 eV in r²SCAN, and the segregation energies count from there. PBEsol and RPBE take r²SCAN's change. Whether the guest would dissolve or precipitate isn't tested.", "known_errors": "In our tests on 6 cases at interfaces, twice the area moved the lowest segregation energy by 0.04 eV on average (8% of the mean size, and at most 0.11 eV), and the change in the work of separation by 0.07 eV on average (8% of the mean size, and at most 0.18 eV). Harder searches on other potentials found a form over 0.05 eV lower, in the bulk or at the interface, in none of 20 random cases, and on the faces in 4 of 20. None of those tests had a compound wire or SiO2. ", "lab_check": "Too few measurements could be compared to pass or fail our segregation energies at interfaces. Against the only one, a loosely measured enthalpy at Al's interface with Al₂O₃, r²SCAN bound the guest too weakly, by 57% of the measured size.", "clean_interface": {"method": "r²SCAN", "surface_cells_of_wire_and_partner": [10, 6], "angle_between_their_shortest_lattice_vectors_deg": 0.0, "wire_strain_percent": 0, "partner_principal_strains_percent": [0.9, -1.1], "wire_thickness_A": 12.4, "partner_thickness_A": 11.0, "wire_atoms_in_a_full_layer": 20, "wire_atoms_added_at_the_interface": 2, "wires_outer_layers": [{"atoms": 2, "spacing_from_the_partners_first_layer_A": 0.04}, {"atoms": 20, "spacing_from_the_partners_first_layer_A": 2.06}], "pairs_across_the_interface": {"Al-O": {"shortest_A": 1.72, "within_2.24_A": {"pairs_per_nm2": 12.8, "mean_A": 1.83}}, "Al-Si": {"shortest_A": 2.69, "within_2.78_A": {"pairs_per_nm2": 0.8, "mean_A": 2.69}}, "Rh-O": {"shortest_A": 2.26, "within_2.5_A": {"pairs_per_nm2": 2.4, "mean_A": 2.31}}, "Rh-Si": {"shortest_A": 3.27}}, "work_of_separation_J_m2": 5.13, "parted_face": "The faces keep the interface's own arrangement or number of atoms, so they aren't both perfect.", "work_of_adhesion_against_a_perfect_face_J_m2": 4.9, "work_of_parting_one_layer_within_the_wire_J_m2": 3.95, "bonds_that_the_partners_bare_face_formed_A": {"O-O": [1.37, 1.61, 1.61, 1.61, 1.62]}, "partner": "Every layer of it has distorted, by 0.22 to 1.19 Å.", "found_by": "learned potentials' searches over translations and the number of the wire's formula units, with the lowest forms relaxed in r²SCAN. The orientation and termination were chosen, and the interface was kept sharp.", "antisites": "The clean interface already has Rh on a site of the crystal's Al (1.0 Å from the plane). Sites here are named by their atoms in the clean cell. So a guest or vacancy in such an atom's place is really on the other sublattice, and its binding includes that antisite's removal, while the other element in its place restores the crystal's order."}, "in_the_perfect_crystal": [{"form": "in place of Rh", "r²SCAN": {"site_without_the_guest": {"neighbours": "8 Al at a mean 2.58 Å and 6 Rh at a mean 2.98 Å", "Voronoi_volume_A3": 13.2}, "guest_off_that_site_A": 0.5, "guest_to_neighbours_A": {"Al": [2.42, 2.43, 2.43, 2.44, 2.87, 2.88, 2.88, 2.88], "Rh": [2.56, 3.09, 3.09, 3.1, 3.11]}, "guest_Voronoi_volume_A3": 13.8, "largest_move_of_the_host_A": 0.11, "guest_Bader_charge_e": -1.13}}], "at_the_interface": [{"form": "in place of Rh, on the plane (the roomiest site)", "such_places_per_nm2": 0.8, "r²SCAN": {"site_without_the_guest": {"neighbours": "6 Rh at a mean 2.67 Å, 5 Al at a mean 2.96 Å and 4 O at a mean 3.39 Å", "Voronoi_volume_A3": 17.1}, "guest_off_that_site_A": 1.41, "guest_to_neighbours_A": {"Rh": [2.33, 2.41], "O": [2.91, 2.99, 3.06, 3.07, 3.4, 3.42, 3.59], "Al": [3.13, 3.22, 3.25, 3.31, 3.43, 3.6]}, "guest_Voronoi_volume_A3": 20.0, "largest_move_of_the_host_A": 0.36, "guest_Bader_charge_e": -0.48, "segregation_energy_eV": -6.13}}, {"form": "in place of Rh, on the plane", "such_places_per_nm2": 0.8, "r²SCAN": {"site_without_the_guest": {"neighbours": "5 Al at a mean 2.53 Å, 5 Rh at a mean 2.85 Å and 3 O at a mean 3.26 Å", "Voronoi_volume_A3": 15.7}, "guest_off_that_site_A": 1.4, "guest_to_neighbours_A": {"Rh": [2.32, 2.64], "Al": [2.4], "O": [2.83, 2.96, 3.02, 3.04, 3.12], "Si": [3.02, 3.66]}, "guest_Voronoi_volume_A3": 18.1, "largest_move_of_the_host_A": 0.2, "guest_Bader_charge_e": -0.65, "segregation_energy_eV": -5.2}}, {"form": "off its site, on the plane, with one Rh site left empty 1.5 Å away", "such_places_per_nm2": 0.8, "r²SCAN": {"site_without_the_guest": {"neighbours": "6 Al at a mean 2.57 Å, 3 O at a mean 3.17 Å and 4 Rh at a mean 2.92 Å", "Voronoi_volume_A3": 15.6}, "guest_off_that_site_A": 1.54, "guest_to_neighbours_A": {"Al": [2.3, 2.59], "Rh": [2.5], "O": [2.91, 2.93, 2.99, 3.0, 3.11, 3.26, 3.29], "Si": [3.09, 3.23, 3.71]}, "guest_Voronoi_volume_A3": 18.6, "largest_move_of_the_host_A": 0.48, "guest_Bader_charge_e": -0.77, "segregation_energy_eV": -5.19}}, {"form": "in place of Rh, 0.2 Å from the plane", "such_places_per_nm2": 0.8, "r²SCAN": {"site_without_the_guest": {"neighbours": "6 Al at a mean 2.56 Å, 2 O at a mean 2.95 Å and 4 Rh at a mean 2.95 Å", "Voronoi_volume_A3": 15.3}, "guest_off_that_site_A": 1.44, "guest_to_neighbours_A": {"Al": [2.34, 2.53], "Rh": [2.48], "O": [2.89, 2.91, 2.94, 2.98, 3.0, 3.39, 3.42], "Si": [3.18, 3.24, 3.74]}, "guest_Voronoi_volume_A3": 18.2, "largest_move_of_the_host_A": 0.28, "guest_Bader_charge_e": -0.78, "segregation_energy_eV": -5.13}}, {"form": "off its site, on the plane, with one Rh site left empty 1.8 Å away", "such_places_per_nm2": 0.8, "r²SCAN": {"site_without_the_guest": {"neighbours": "1 O at a mean 2.32 Å, 6 Al at a mean 2.56 Å and 4 Rh at a mean 2.95 Å", "Voronoi_volume_A3": 14.1}, "guest_off_that_site_A": 1.76, "guest_to_neighbours_A": {"Al": [2.17], "Rh": [2.4], "O": [2.75, 2.9, 2.92, 2.94, 3.15, 3.18], "Si": [2.89, 3.34, 3.54]}, "guest_Voronoi_volume_A3": 18.1, "largest_move_of_the_host_A": 0.5, "guest_Bader_charge_e": -0.76, "segregation_energy_eV": -4.9}}, {"form": "off its site, on the plane, with one Rh site left empty 1.8 Å away", "such_places_per_nm2": 0.8, "r²SCAN": {"site_without_the_guest": {"neighbours": "6 Al at a mean 2.60 Å, 2 O at a mean 2.95 Å and 5 Rh at a mean 2.90 Å", "Voronoi_volume_A3": 14.3}, "guest_off_that_site_A": 1.79, "guest_to_neighbours_A": {"Al": [2.16], "Rh": [2.42], "O": [2.85, 2.88, 2.91, 2.95, 3.09, 3.19, 3.47], "Si": [2.91, 3.35, 3.57]}, "guest_Voronoi_volume_A3": 18.3, "largest_move_of_the_host_A": 0.75, "guest_Bader_charge_e": -0.77, "segregation_energy_eV": -4.86}}], "lowest_form": {"segregation_energy_eV": {"r²SCAN": -6.13, "PBEsol": -5.48, "RPBE": -5.24}, "agreement": "The methods agree on the sign. In r²SCAN, PBEsol and RPBE the interface binds the guest. They span 0.89 eV, or 15% of the largest."}, "cohesion": {"method": "The cell is parted between its two materials by 13 Å of vacuum, with a dipole correction, and relaxed. The change in the work of separation is the guest's energy on the faces less that in its lowest form at the interface (Rice and Wang's measure), so a positive one strengthens it and a negative one embrittles it. This is ideal brittle parting, with no plasticity, and it matters only as far as the guest gathers there. r²SCAN relaxed 10 of the potential's forms on the faces. The two materials stay joined at the cell's second interface.", "lab_check": "This sort missed its lab check, of the sign of a guest's effect on adhesion. With the guest in the lowest form that counted on either face, r²SCAN (in some cases r²SCAN+rVV10) had the right sign in 12 of 13 cases where it lowers a measured adhesion, and in 6 of 11 where it raises one (3 of 11 before we found values on oxides' faces unsound, and stopped counting them). With the guest kept on the wire's face those were 9 of 13 and 9 of 11. Most of the measurements are loose, and a bare face can be far more reactive than a real one.", "doubts": ["The bare oxygen-rich face is far more reactive than a real one, and the lowest way of pairing its oxygens wasn't searched for.", "Some of these results are doubtful; see the notes after them."], "with_the_guest_on_the_face_of_the_wire": {"form": "in the outermost plane of the face of RhAl, with one Rh site left empty 2.6 Å away", "r²SCAN": {"site_without_the_guest": {"neighbours": "5 Al at a mean 2.51 Å and 5 Rh at a mean 2.90 Å"}, "guest_off_that_site_A": 2.56, "guest_to_neighbours_A": {"Al": [2.25], "Rh": [2.52]}, "largest_move_of_the_host_A": 0.15, "guest_Bader_charge_e": -0.76, "change_in_work_function_eV": 0.04}}, "with_the_guest_on_the_face_of_the_other_material": "No value is given. That parting may be the easier one.", "notes_on_the_results": {"doubts": ["A form on the faces that relaxed about 3.0 eV lower isn't counted, since in it the guest and another defect lie apart.", "A form on the faces that relaxed about 3.0 eV lower isn't counted, since in it the guest or a host's atom moved to the other element's site.", "In r²SCAN, PBEsol and RPBE, on the faces, the cell without the guest is magnetic, and the guest can change its moments.", "The clean RhAl parts more easily within itself, so this isn't where the joint would break, and its own atoms may also gain by staying on the other face.", "So its faces are metastable, and the value of a guest that disturbs them is unsure by up to about 2.0 eV."]}}, "structure": {"about": "The lowest form at the interface, relaxed in r²SCAN, in Å, from the guest outwards. The interface is normal to z.", "cell": [[0.0, 8.425, 0.0], [-14.893, 0.0, 0.0], [0.569, 0.2, 23.412]], "atoms": "Cl 0.00 0.00 0.00; Rh 1.35 1.26 -1.42; Rh -1.52 1.29 -1.35; O -1.52 1.35 2.07; O -2.81 -0.70 0.76; O 1.09 -2.62 1.13; O 2.89 -0.77 0.68; Al -2.77 1.14 0.92; Al 2.91 -0.91 -1.06; Al -2.93 -0.89 -1.09; Si 2.21 -1.65 1.81; Al -0.53 -3.17 0.83; Si -0.43 2.46 2.27; O 0.97 1.79 2.73; O 1.47 -0.81 2.98; Al -0.11 3.30 -0.93; O -0.22 3.45 0.97; Al -0.05 1.20 -3.39; Rh 1.43 -3.14 -1.22; Rh -1.52 -3.05 -1.39; Rh 1.47 -0.89 -3.33; Rh -1.55 -0.91 -3.36; O -1.72 -2.71 2.25; Si 1.05 0.54 3.75; Si -3.23 -1.93 1.75; O 3.47 2.33 0.41; Al 0.01 -2.97 -3.28; O -0.39 0.34 4.46; Al 2.91 3.31 -1.01; O -3.42 2.94 0.88; Al 2.93 1.23 -3.33; Al -3.00 3.39 -0.90; Al -3.02 1.21 -3.31; Rh 4.37 1.15 -1.36; Rh -4.51 1.17 -1.36; O 3.38 -2.54 2.50; Rh 1.45 3.33 -3.33; O -4.27 1.18 2.22; Rh -1.56 3.31 -3.35; O -3.66 -1.19 3.13; O -0.93 3.48 3.43; O -4.19 -2.93 1.03; Al 2.91 -2.99 -3.26; Si -1.51 -3.50 3.76; O 2.13 0.90 4.88; Al -3.08 -2.99 -3.31; O -0.41 -2.78 4.67; Al -0.05 -0.89 -5.39; Rh -4.46 -2.95 -1.20; Si -4.11 0.29 3.62; Rh 4.41 -3.03 -1.36; Si 4.61 2.64 1.55; O -3.00 0.92 4.60; Rh 4.44 -0.86 -3.31; Rh -4.52 -0.88 -3.30; Si -1.60 0.76 5.43; Rh 1.44 1.23 -5.45; Si -4.88 2.65 1.64; Rh -1.55 1.22 -5.46; O 3.87 3.33 2.81; O 5.35 1.32 2.14; Al 5.89 -0.82 -1.06; Al -5.95 -0.87 -0.85; O 2.00 -3.87 4.27; Al 2.93 -0.89 -5.36; Si 3.46 -3.74 3.57; Al -3.03 -0.88 -5.37; O 4.55 0.04 4.28; Al -0.06 3.33 -5.38; Rh 1.44 -2.99 -5.42; Rh -1.54 -3.01 -5.43; O -2.96 -3.58 4.39; Si 0.97 -3.33 5.38; O -6.33 -0.70 0.87; Rh 4.43 3.33 -3.30; O -5.93 2.52 0.44; Rh -4.52 3.36 -3.28; Si 3.61 0.65 5.43; O 6.30 -1.83 0.36; O -1.28 2.14 6.20; O 1.56 -2.07 6.19; O 5.73 3.50 0.77; Si 5.84 0.43 3.39; O -1.76 -0.41 6.53; Al 5.94 3.32 -0.97; Al 5.92 1.24 -3.28; Al 2.93 3.34 -5.37; Al -6.02 1.24 -3.32; Al -3.03 3.33 -5.38; O -5.56 0.25 4.29; Al -6.03 3.43 -1.10; Rh 4.42 1.24 -5.41; O -5.55 3.37 2.91; Rh -4.51 1.24 -5.41; O 6.60 -0.86 2.80; O 4.56 -3.42 4.70; Al 5.90 -2.97 -3.32; Al -5.98 -2.96 -3.24; O -3.92 -1.83 6.13; O 0.68 3.88 6.39; Si -4.21 -3.23 5.37; O 3.56 -0.40 6.66; Rh 4.41 -2.98 -5.41; O 4.17 2.05 6.01; Rh -4.52 -2.98 -5.42; Al -0.04 1.22 -7.57; Rh 1.44 -0.89 -7.49; Rh -7.47 1.20 -1.36; Rh -1.54 -0.88 -7.49; Si 7.38 -1.56 1.56; Si -0.19 2.79 7.20; O -5.54 -3.02 4.49; O -6.91 -2.94 2.15; Si 2.54 -1.45 7.32; Si -2.82 -1.39 7.24; O 0.78 1.63 7.79; Al 5.92 -0.87 -5.36; Rh 7.35 -3.03 -1.35; Al -0.06 -3.00 -7.52; Al -6.00 -0.87 -5.37; Al 2.93 1.21 -7.53; Rh -7.48 -0.87 -3.30; Al -3.03 1.22 -7.56; O 6.88 1.16 4.40; Si -6.48 -3.80 3.43; Rh 1.43 3.33 -7.48; Rh -1.54 3.31 -7.51; O -2.07 -2.73 7.71; Si -6.68 0.86 5.27; Al 2.93 -3.00 -7.53; Al -3.02 -2.98 -7.54; Al 5.91 3.34 -5.36; O 1.67 -0.72 8.47; O -4.32 3.99 6.42; Al -6.00 3.35 -5.36; Rh 4.42 -0.88 -7.46; Rh -4.52 -0.88 -7.50; Si 6.03 -3.62 5.32; O -6.17 2.25 5.89; Rh -7.48 3.37 -3.31; O -4.31 1.64 7.67; O 6.50 -2.17 5.84; O 3.43 -2.62 7.98; Si 1.05 0.64 9.04; Si 5.01 2.69 7.23; O -0.89 3.52 8.45; O -3.49 -0.68 8.50; O 7.06 4.20 4.22; Si -5.23 2.82 7.08; Rh 4.42 3.33 -7.47; Rh -7.49 1.24 -5.41; Rh -4.52 3.34 -7.49; O -6.90 -0.17 6.49; Al 5.90 1.23 -7.53; Al -0.05 -0.91 -9.60; O 5.94 3.84 6.62; Rh -7.48 -2.97 -5.40; Al -5.99 1.23 -7.52; Si -1.39 -3.46 8.97; Rh 1.44 1.22 -9.62; O 3.98 3.28 8.35; Rh -1.53 1.19 -9.64; Si -3.89 0.81 9.00; O -0.20 -2.55 9.56; Al 5.92 -2.99 -7.50; O 5.91 1.58 7.95; Al 2.92 -0.89 -9.58; Al -6.02 -2.98 -7.53; O -0.19 0.52 10.08; Rh 1.42 -3.03 -9.56; Rh -1.55 -2.97 -9.58; Al -3.02 -0.88 -9.67; Al -0.06 3.32 -9.63; Si 7.26 -1.47 7.08; O -2.70 1.55 9.78; O 6.23 -1.01 8.25; Si 3.50 -3.79 9.07; O 2.06 1.32 10.17; O -6.60 -2.50 7.74; Al 2.93 3.30 -9.56; Al -3.03 3.32 -9.60; Rh 4.42 1.20 -9.57; Rh -7.49 -0.86 -7.47; Rh -4.52 1.22 -9.60; Si 5.93 0.37 9.03; O 2.10 -3.91 9.87; O 4.52 0.29 9.84; O -6.11 3.41 8.28; Rh 4.44 -3.01 -9.57; Rh -4.52 -2.97 -9.59; Rh -7.49 3.33 -7.47; O -2.39 -3.71 10.23; Al 0.89 -2.92 10.86; Al 5.90 -0.90 -9.58; O -5.09 0.61 10.08; Al -6.04 -0.89 -9.61; Si -6.41 -3.57 8.95; O -5.20 -3.10 9.90; Al 0.55 1.45 11.52; Rh 1.44 -1.08 -11.54; Al 3.63 1.27 11.08; Al 5.90 3.33 -9.58; O 4.55 -3.36 10.29; Rh -1.44 -1.02 -11.63; Al -2.38 1.37 11.49; Al -6.02 3.34 -9.62; Rh 1.49 3.26 -11.55; Rh -1.55 3.28 -11.55; Rh -7.48 1.23 -9.59; Al -2.50 -2.70 11.68; Al 2.98 -3.01 -11.63; Rh 4.40 -0.98 -11.53; O 7.05 0.66 10.17; Rh -4.59 -0.92 -11.57; Rh -7.49 -2.99 -9.56; Rh 4.34 3.11 -11.53; O 7.15 -3.74 9.87; Rh -4.52 3.25 -11.53; Al -5.51 1.48 11.56; Al 6.28 -2.89 11.15; Al -5.43 -2.80 11.61; Al 6.52 1.44 11.69; Rh -7.63 -1.07 -11.56; Rh -7.57 3.29 -11.56"}, "run_times": ["relaxations with the learned potential PET-MAD, which propose the guest's sites, 3 runs (128 to 224 atoms): 109 to 1,121 s each on 16 vCPUs (AMD EPYC, Intel Xeon).", "r²SCAN relaxation, 5 runs (128 atoms): 124 to 874 s each on 8 vCPUs (AMD EPYC, Intel Xeon).", "r²SCAN single point, with a search for lower electronic states, in the DFT code, 12 runs (128 to 224 atoms): 39 to 195 s each on one H200.", "r²SCAN single point, with a search for lower electronic states, in the DFT code, 4 runs (128 to 432 atoms): 39 to 151 s each on one H100.", "PBEsol stresses of the perfect crystal, for its lattice, in the DFT code (2 atoms): 10 s on 16 vCPUs (AMD EPYC).", "PBEsol single point, with a search for lower electronic states, in the DFT code (128 atoms): 28 s on one H100.", "PBEsol single point, with a search for lower electronic states, in the DFT code, 5 runs (128 to 224 atoms): 21 to 80 s each on one H200.", "RPBE stresses of the perfect crystal, for its lattice, in the DFT code (2 atoms): 8 s on 16 vCPUs (AMD EPYC).", "RPBE single point, with a search for lower electronic states, in the DFT code (128 atoms): 28 s on one H100.", "RPBE single point, with a search for lower electronic states, in the DFT code, 5 runs (128 to 224 atoms): 27 to 73 s each on one H200.", "r²SCAN relaxation, 15 runs (224 atoms): 18 to 75 s each on one H200.", "r²SCAN relaxation, 13 runs (224 atoms): 285 to 1,008 s each on 16 vCPUs (AMD EPYC, Intel Xeon).", "r²SCAN relaxation, 5 runs (224 to 432 atoms): 30 to 92 s each on one H100.", "r²SCAN single point, with a search for lower electronic states, in the DFT code (128 atoms): 207 s on 16 vCPUs (AMD EPYC)."]}